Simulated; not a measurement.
{"material": "amorphous Al₁O₁.₀₉N₀.₂₇ on GaN", "family": "amorphous insulators on GaN and silicon carbide", "design": {"channel": "GaN", "host": "Al", "guest": null, "share": 0.5, "nitrogen": 0.2}, "what": "one periodic stack of amorphous Al₁O₁.₀₉N₀.₂₇ and GaN(0001), with two interfaces", "formula": "Al57Ga120H18N137O69", "method": "Quenched from the melt with the learned potential PET-MAD, and partly relaxed in r²SCAN with the channel's inner planes held. The barriers use this stack's line-up, HSE06 edges for the channel, and dielectric-dependent PBE0 edges for the vibrating glass. The channel is two mirrored halves, whose backs are capped with hydrogen and face each other across a gap.", "check_against_measurements": {"summary": "Barriers for holes were compared with 18 photoemission values from three groups, mostly of simple oxides on GaN. A change of insulator within one group's values was 0.63 eV off, against 1.03 eV for predicting no change, but among the metal oxides alone it was hardly better than predicting no change. Barriers for electrons failed the same check (1.6 eV off, no better than no change), and oxynitrides, the interface's own dipole and the other properties are unchecked.", "properties": {"barrier for holes": {"bar": "missed, with an error in a change of 0.63 eV, where 0.5 was allowed and predicting no change gives 1.03", "least_change_taken_as_resolved": "0.65 eV"}}, "failed": {"barrier for electrons": "an error in a change of 1.63 eV, against a bar of 0.50 and 1.60 for predicting no change"}}, "known_limit": "Against 12 measured cases on GaN and SiC, ten of this method's conduction edges were within about 0.8 eV, as often high as low. MgO's was about 3 eV too low, and that of an oxide of Al and Ti 1.5 eV too high. So a change in the barrier for electrons between insulators was no better than predicting none.", "caveats": ["By our own rule, a cell is partly crystallised if its cations' strongest Bragg peak is over half a perfect crystal's. Glassy ones have 0.15 to 0.4 of it, and some lie between.", "The hybrid's gaps of these glasses can miss those of real films by about 2 eV either way. Silica's is 9.9 eV against a measured 8.9 (Afanas'ev and Stesmans, 2000), and MgO's barriers on GaN are 2.3 eV for holes and 0.1 for electrons, against a measured 1.2 and 2.8 (Supardan and colleagues, 2019)."], "against_photoemission": "This very pair wasn't compared. In the check's Al₂O₃ on GaN, the insulator's conduction edge over the channel's valence edge is 0.13 eV above the median of 3 series of measurements (whose values span 0.8 eV), and the barrier for holes is within 0.1 eV of the median of 2 series of measurements (whose values span 0.8 eV). Nitrogen moves the valence edge, and this design may miss by another amount.", "quench_ps": 13.8, "partly_crystallised": false, "strongest_bragg_peak_of_the_cations": 0.25, "barriers_ev": {"electrons": 3.248, "holes": -0.478}, "r2scan_gap_at_one_k_point_ev": 0.168, "largest_force_left_ev_angstrom": 0.046, "structure_from_learned_potential": {"lattice_angstrom": [[9.567, 5.524, 0.0], [-9.567, 5.524, 0.0], [0.0, 0.0, 45.728]], "sites_fractional": [["Ga", 0.9946, 0.4945, 0.6155], ["Ga", 0.1593, 0.8273, 0.6126], ["Ga", 0.0052, 0.0031, 0.6122], ["Ga", 0.167, 0.329, 0.6147], ["Ga", 0.3269, 0.6621, 0.613], ["Ga", 0.3343, 0.1688, 0.6133], ["Ga", 0.4977, 0.5034, 0.6141], ["Ga", 0.6635, 0.8384, 0.6091], ["Ga", 0.4954, 0.0036, 0.6127], ["Ga", 0.6664, 0.3385, 0.6127], ["Ga", 0.8313, 0.6709, 0.6112], ["Ga", 0.8326, 0.1682, 0.61], ["N", 0.1608, 0.6616, 0.5998], ["N", 0.3271, 0.9965, 0.6001], ["N", 0.1693, 0.167, 0.5981], ["N", 0.3312, 0.4988, 0.5997], ["N", 0.492, 0.8343, 0.5994], ["N", 0.5008, 0.3381, 0.5993], ["N", 0.6628, 0.6687, 0.5987], ["N", 0.8364, 0.0018, 0.5987], ["N", 0.6636, 0.1694, 0.5991], ["N", 0.8341, 0.5036, 0.6], ["N", 0.9987, 0.834, 0.5982], ["N", 0.0007, 0.3346, 0.5992], ["Ga", 0.1656, 0.6655, 0.5569], ["Ga", 0.3321, 0.9997, 0.5568], ["Ga", 0.1673, 0.1673, 0.5563], ["Ga", 0.3329, 0.4992, 0.5569], ["Ga", 0.4978, 0.8332, 0.5562], ["Ga", 0.4999, 0.3341, 0.5567], ["Ga", 0.6656, 0.6657, 0.556], ["Ga", 0.8349, 0.0006, 0.5558], ["Ga", 0.666, 0.1673, 0.5562], ["Ga", 0.8342, 0.5003, 0.5567], ["Ga", 0.0003, 0.8338, 0.5559], ["Ga", 0.0016, 0.3346, 0.5567], ["N", 0.0, 0.5, 0.5428], ["N", 0.1667, 0.8333, 0.5428], ["N", 0.0, 0.0, 0.5428], ["N", 0.1667, 0.3333, 0.5428], ["N", 0.3333, 0.6667, 0.5428], ["N", 0.3333, 0.1667, 0.5428], ["N", 0.5, 0.5, 0.5428], ["N", 0.6667, 0.8333, 0.5428], ["N", 0.5, 0.0, 0.5428], ["N", 0.6667, 0.3333, 0.5428], ["N", 0.8333, 0.6667, 0.5428], ["N", 0.8333, 0.1667, 0.5428], ["Ga", 0.0, 0.5, 0.5], ["Ga", 0.1667, 0.8333, 0.5], ["Ga", 0.0, 0.0, 0.5], ["Ga", 0.1667, 0.3333, 0.5], ["Ga", 0.3333, 0.6667, 0.5], ["Ga", 0.3333, 0.1667, 0.5], ["Ga", 0.5, 0.5, 0.5], ["Ga", 0.6667, 0.8333, 0.5], ["Ga", 0.5, 0.0, 0.5], ["Ga", 0.6667, 0.3333, 0.5], ["Ga", 0.8333, 0.6667, 0.5], ["Ga", 0.8333, 0.1667, 0.5], ["N", 0.1667, 0.6667, 0.486], ["N", 0.3333, 1.0, 0.486], ["N", 0.1667, 0.1667, 0.486], ["N", 0.3333, 0.5, 0.486], ["N", 0.5, 0.8333, 0.486], ["N", 0.5, 0.3333, 0.486], ["N", 0.6667, 0.6667, 0.486], ["N", 0.8333, 1.0, 0.486], ["N", 0.6667, 0.1667, 0.486], ["N", 0.8333, 0.5, 0.486], ["N", 0.0, 0.8333, 0.486], ["N", 1.0, 0.3333, 0.486], ["Ga", 0.1667, 0.6667, 0.4432], ["Ga", 0.3333, 1.0, 0.4432], ["Ga", 0.1667, 0.1667, 0.4432], ["Ga", 0.3333, 0.5, 0.4432], ["Ga", 0.5, 0.8333, 0.4432], ["Ga", 0.5, 0.3333, 0.4432], ["Ga", 0.6667, 0.6667, 0.4432], ["Ga", 0.8333, 1.0, 0.4432], ["Ga", 0.6667, 0.1667, 0.4432], ["Ga", 0.8333, 0.5, 0.4432], ["Ga", 0.0, 0.8333, 0.4432], ["Ga", 1.0, 0.3333, 0.4432], ["N", 0.0, 0.5, 0.4292], ["N", 0.1667, 0.8333, 0.4292], ["N", 0.0, 0.0, 0.4292], ["N", 0.1667, 0.3333, 0.4292], ["N", 0.3333, 0.6667, 0.4292], ["N", 0.3333, 0.1667, 0.4292], ["N", 0.5, 0.5, 0.4292], ["N", 0.6667, 0.8333, 0.4292], ["N", 0.5, 0.0, 0.4292], ["N", 0.6667, 0.3333, 0.4292], ["N", 0.8333, 0.6667, 0.4292], ["N", 0.8333, 0.1667, 0.4292], ["Ga", 0.0, 0.5, 0.3864], ["Ga", 0.1667, 0.8333, 0.3864], ["Ga", 0.0, 0.0, 0.3864], ["Ga", 0.1667, 0.3333, 0.3864], ["Ga", 0.3333, 0.6667, 0.3864], ["Ga", 0.3333, 0.1667, 0.3864], ["Ga", 0.5, 0.5, 0.3864], ["Ga", 0.6667, 0.8333, 0.3864], ["Ga", 0.5, 0.0, 0.3864], ["Ga", 0.6667, 0.3333, 0.3864], ["Ga", 0.8333, 0.6667, 0.3864], ["Ga", 0.8333, 0.1667, 0.3864], ["N", 0.1667, 0.6667, 0.3724], ["N", 0.3333, 1.0, 0.3724], ["N", 0.1667, 0.1667, 0.3724], ["N", 0.3333, 0.5, 0.3724], ["N", 0.5, 0.8333, 0.3724], ["N", 0.5, 0.3333, 0.3724], ["N", 0.6667, 0.6667, 0.3724], ["N", 0.8333, 1.0, 0.3724], ["N", 0.6667, 0.1667, 0.3724], ["N", 0.8333, 0.5, 0.3724], ["N", 0.0, 0.8333, 0.3724], ["N", 1.0, 0.3333, 0.3724], ["H", 0.3333, 1.0, 0.3501], ["H", 0.1667, 0.1667, 0.3501], ["H", 0.3333, 0.5, 0.3501], ["H", 0.5, 0.8333, 0.3501], ["H", 0.6667, 0.6667, 0.3501], ["H", 0.6667, 0.1667, 0.3501], ["H", 0.8333, 0.5, 0.3501], ["H", 0.0, 0.8333, 0.3501], ["H", 1.0, 0.3333, 0.3501], ["Ga", 0.0024, 0.4998, 0.0034], ["Ga", 0.1634, 0.8273, 0.0016], ["Ga", 0.0003, 0.9987, 0.0008], ["Ga", 0.17, 0.3332, 0.0022], ["Ga", 0.3465, 0.6692, 0.9984], ["Ga", 0.3292, 0.1611, 0.002], ["Ga", 0.4962, 0.4906, 0.9975], ["Ga", 0.6747, 0.8393, 0.9992], ["Ga", 0.5046, 0.0036, 0.0007], ["Ga", 0.6688, 0.3331, 0.0], ["Ga", 0.8316, 0.6612, 0.9987], ["Ga", 0.8405, 0.1689, 0.0002], ["N", 0.1768, 0.6673, 0.0134], ["N", 0.3334, 0.9956, 0.0136], ["N", 0.1645, 0.1645, 0.0154], ["N", 0.3377, 0.5019, 0.0137], ["N", 0.5061, 0.8369, 0.0135], ["N", 0.4984, 0.3281, 0.0143], ["N", 0.6648, 0.6646, 0.0112], ["N", 0.8373, 0.0016, 0.0146], ["N", 0.6724, 0.1677, 0.0137], ["N", 0.834, 0.4993, 0.0149], ["N", 0.9963, 0.8295, 0.0142], ["N", 0.0039, 0.3341, 0.0152], ["Ga", 0.169, 0.667, 0.0569], ["Ga", 0.3336, 0.9996, 0.0571], ["Ga", 0.166, 0.1662, 0.0577], ["Ga", 0.3347, 0.5009, 0.0567], ["Ga", 0.5009, 0.8337, 0.0566], ["Ga", 0.5, 0.3333, 0.0568], ["Ga", 0.6664, 0.6662, 0.0557], ["Ga", 0.8339, 0.0003, 0.0571], ["Ga", 0.6679, 0.1673, 0.0568], ["Ga", 0.8328, 0.5001, 0.0573], ["Ga", 0.9987, 0.8326, 0.057], ["Ga", 0.0003, 0.3328, 0.0576], ["N", 0.0, 0.5, 0.0708], ["N", 0.1667, 0.8333, 0.0708], ["N", 0.0, 0.0, 0.0708], ["N", 0.1667, 0.3333, 0.0708], ["N", 0.3333, 0.6667, 0.0708], ["N", 0.3333, 0.1667, 0.0708], ["N", 0.5, 0.5, 0.0708], ["N", 0.6667, 0.8333, 0.0708], ["N", 0.5, 0.0, 0.0708], ["N", 0.6667, 0.3333, 0.0708], ["N", 0.8333, 0.6667, 0.0708], ["N", 0.8333, 0.1667, 0.0708], ["Ga", 0.0, 0.5, 0.1136], ["Ga", 0.1667, 0.8333, 0.1136], ["Ga", 0.0, 0.0, 0.1136], ["Ga", 0.1667, 0.3333, 0.1136], ["Ga", 0.3333, 0.6667, 0.1136], ["Ga", 0.3333, 0.1667, 0.1136], ["Ga", 0.5, 0.5, 0.1136], ["Ga", 0.6667, 0.8333, 0.1136], ["Ga", 0.5, 0.0, 0.1136], ["Ga", 0.6667, 0.3333, 0.1136], ["Ga", 0.8333, 0.6667, 0.1136], ["Ga", 0.8333, 0.1667, 0.1136], ["N", 0.1667, 0.6667, 0.1276], ["N", 0.3333, 1.0, 0.1276], ["N", 0.1667, 0.1667, 0.1276], ["N", 0.3333, 0.5, 0.1276], ["N", 0.5, 0.8333, 0.1276], ["N", 0.5, 0.3333, 0.1276], ["N", 0.6667, 0.6667, 0.1276], ["N", 0.8333, 1.0, 0.1276], ["N", 0.6667, 0.1667, 0.1276], ["N", 0.8333, 0.5, 0.1276], ["N", 0.0, 0.8333, 0.1276], ["N", 1.0, 0.3333, 0.1276], ["Ga", 0.1667, 0.6667, 0.1704], ["Ga", 0.3333, 1.0, 0.1704], ["Ga", 0.1667, 0.1667, 0.1704], ["Ga", 0.3333, 0.5, 0.1704], ["Ga", 0.5, 0.8333, 0.1704], ["Ga", 0.5, 0.3333, 0.1704], ["Ga", 0.6667, 0.6667, 0.1704], ["Ga", 0.8333, 1.0, 0.1704], ["Ga", 0.6667, 0.1667, 0.1704], ["Ga", 0.8333, 0.5, 0.1704], ["Ga", 0.0, 0.8333, 0.1704], ["Ga", 1.0, 0.3333, 0.1704], ["N", 0.0, 0.5, 0.1844], ["N", 0.1667, 0.8333, 0.1844], ["N", 0.0, 0.0, 0.1844], ["N", 0.1667, 0.3333, 0.1844], ["N", 0.3333, 0.6667, 0.1844], ["N", 0.3333, 0.1667, 0.1844], ["N", 0.5, 0.5, 0.1844], ["N", 0.6667, 0.8333, 0.1844], ["N", 0.5, 0.0, 0.1844], ["N", 0.6667, 0.3333, 0.1844], ["N", 0.8333, 0.6667, 0.1844], ["N", 0.8333, 0.1667, 0.1844], ["Ga", 0.0, 0.5, 0.2272], ["Ga", 0.1667, 0.8333, 0.2272], ["Ga", 0.0, 0.0, 0.2272], ["Ga", 0.1667, 0.3333, 0.2272], ["Ga", 0.3333, 0.6667, 0.2272], ["Ga", 0.3333, 0.1667, 0.2272], ["Ga", 0.5, 0.5, 0.2272], ["Ga", 0.6667, 0.8333, 0.2272], ["Ga", 0.5, 0.0, 0.2272], ["Ga", 0.6667, 0.3333, 0.2272], ["Ga", 0.8333, 0.6667, 0.2272], ["Ga", 0.8333, 0.1667, 0.2272], ["N", 0.1667, 0.6667, 0.2412], ["N", 0.3333, 1.0, 0.2412], ["N", 0.1667, 0.1667, 0.2412], ["N", 0.3333, 0.5, 0.2412], ["N", 0.5, 0.8333, 0.2412], ["N", 0.5, 0.3333, 0.2412], ["N", 0.6667, 0.6667, 0.2412], ["N", 0.8333, 1.0, 0.2412], ["N", 0.6667, 0.1667, 0.2412], ["N", 0.8333, 0.5, 0.2412], ["N", 0.0, 0.8333, 0.2412], ["N", 1.0, 0.3333, 0.2412], ["H", 0.3333, 1.0, 0.2635], ["H", 0.1667, 0.1667, 0.2635], ["H", 0.3333, 0.5, 0.2635], ["H", 0.5, 0.8333, 0.2635], ["H", 0.6667, 0.6667, 0.2635], ["H", 0.6667, 0.1667, 0.2635], ["H", 0.8333, 0.5, 0.2635], ["H", 0.0, 0.8333, 0.2635], ["H", 1.0, 0.3333, 0.2635], ["Al", 0.7806, 0.8352, 0.7774], ["Al", 0.4552, 0.5861, 0.9338], ["O", 0.6943, 0.4477, 0.9062], ["O", 0.9203, 0.8225, 0.804], ["Al", 0.6046, 0.607, 0.8778], ["Al", 0.4405, 0.5255, 0.7313], ["O", 0.1378, 0.5572, 0.8455], ["O", 0.5965, 0.0859, 0.8049], ["O", 0.3716, 0.5983, 0.7566], ["Al", 0.992, 0.5074, 0.7903], ["O", 0.182, 0.9615, 0.91], ["Al", 0.9844, 0.7405, 0.7761], ["O", 0.7566, 0.6831, 0.8585], ["O", 0.6178, 0.6326, 0.9169], ["O", 0.3238, 0.4665, 0.8131], ["O", 0.4949, 0.2609, 0.701], ["Al", 0.9912, 0.034, 0.8063], ["Al", 0.7076, 0.2403, 0.783], ["Al", 0.4892, 0.3047, 0.8461], ["O", 0.733, 0.7776, 0.6988], ["O", 0.79, 0.3217, 0.7085], ["O", 0.4776, 0.679, 0.7031], ["O", 0.0595, 0.4096, 0.913], ["Al", 0.3052, 0.2933, 0.9457], ["Al", 0.6355, 0.9561, 0.8199], ["O", 0.6536, 0.8501, 0.6498], ["Al", 0.1733, 0.737, 0.8352], ["Al", 0.5422, 0.8739, 0.9443], ["O", 0.3653, 0.8535, 0.7567], ["O", 0.6868, 0.1744, 0.9093], ["O", 0.5462, 0.9512, 0.8545], ["O", 0.8281, 0.7135, 0.6512], ["O", 0.0087, 0.4978, 0.9629], ["Al", 0.8016, 0.172, 0.7186], ["Al", 0.9887, 0.2966, 0.6661], ["Al", 0.7916, 0.2792, 0.8403], ["Al", 0.867, 0.0278, 0.9409], ["O", 0.2685, 0.1304, 0.9626], ["N", 0.9509, 0.0168, 0.7623], ["Al", 0.2872, 0.3879, 0.8827], ["Al", 0.4887, 0.6251, 0.819], ["Al", 0.8165, 0.4323, 0.6778], ["Al", 0.43, 0.0946, 0.6779], ["Al", 0.181, 0.1541, 0.6695], ["Al", 0.9627, 0.1885, 0.7695], ["O", 0.8084, 0.5489, 0.7034], ["O", 0.3013, 0.4283, 0.7041], ["O", 0.1122, 0.3194, 0.7512], ["O", 0.9327, 0.5571, 0.7582], ["Al", 0.2406, 0.8346, 0.7274], ["O", 0.1138, 0.7775, 0.6529], ["O", 0.8212, 0.1609, 0.651], ["Al", 0.0489, 0.9652, 0.7356], ["Al", 0.3182, 0.1287, 0.8963], ["O", 0.8244, 0.618, 0.9582], ["O", 0.1342, 0.4825, 0.7908], ["O", 0.4867, 0.3248, 0.8077], ["Al", 0.2557, 0.4404, 0.7744], ["Al", 0.3545, 0.1735, 0.7279], ["O", 0.4926, 0.7843, 0.806], ["O", 0.5101, 0.6843, 0.8573], ["N", 0.4731, 0.4531, 0.9565], ["Al", 0.7056, 0.0449, 0.8882], ["O", 0.2903, 0.6321, 0.654], ["N", 0.0828, 0.8212, 0.8531], ["O", 0.6089, 0.6129, 0.7949], ["O", 0.4227, 0.7013, 0.9578], ["N", 0.617, 0.2465, 0.8532], ["Al", 0.1424, 0.8044, 0.889], ["Al", 0.0303, 0.3563, 0.9471], ["O", 0.1166, 0.8092, 0.9616], ["O", 0.6548, 0.3266, 0.9603], ["O", 0.6592, 0.3534, 0.7622], ["O", 0.6109, 0.5486, 0.735], ["Al", 0.4596, 0.7724, 0.7681], ["O", 0.8781, 0.389, 0.8707], ["O", 0.8424, 0.739, 0.7553], ["Al", 0.1446, 0.2791, 0.717], ["N", 0.3735, 0.3567, 0.7583], ["O", 0.1772, 0.3383, 0.961], ["N", 0.3549, 0.1849, 0.6543], ["O", 0.7024, 0.9007, 0.9593], ["O", 0.2628, 0.2514, 0.9083], ["Al", 0.6702, 0.7071, 0.6646], ["N", 0.3436, 0.122, 0.8571], ["Al", 0.7911, 0.6851, 0.72], ["O", 0.6316, 0.8277, 0.7541], ["O", 0.0475, 0.9946, 0.6522], ["Al", 0.6276, 0.8381, 0.7159], ["Al", 0.1358, 0.9675, 0.9464], ["Al", 0.9116, 0.8102, 0.8445], ["Al", 0.37, 0.5557, 0.6762], ["Al", 0.473, 0.0602, 0.8397], ["N", 0.1182, 0.3212, 0.8626], ["O", 0.286, 0.7888, 0.8735], ["O", 0.5206, 0.0115, 0.9591], ["O", 0.6675, 0.3702, 0.654], ["O", 0.5177, 0.0279, 0.6542], ["N", 0.5119, 0.5269, 0.657], ["N", 0.6717, 0.0091, 0.7039], ["O", 0.3481, 0.5418, 0.9036], ["Al", 0.9951, 0.8298, 0.6686], ["Al", 0.5676, 0.4562, 0.774], ["O", 0.8925, 0.1871, 0.9604], ["N", 0.8644, 0.0492, 0.9025], ["N", 0.1462, 0.2946, 0.655], ["O", 0.9895, 0.9841, 0.9585], ["O", 0.0351, 0.6612, 0.9095], ["Al", 0.6559, 0.5016, 0.938], ["Al", 0.6671, 0.0096, 0.6656], ["Al", 0.4433, 0.7854, 0.8749], ["O", 0.8081, 0.1933, 0.7571], ["N", 0.8496, 0.3552, 0.8058], ["O", 0.4631, 0.428, 0.8667], ["O", 0.3332, 0.9972, 0.7075], ["Al", 0.2949, 0.9428, 0.7788], ["Al", 0.1434, 0.6436, 0.6701], ["Al", 0.989, 0.6341, 0.945], ["O", 0.0694, 0.6832, 0.8023], ["O", 0.9781, 0.8327, 0.706], ["Al", 0.0552, 0.4471, 0.8773], ["O", 0.7768, 0.9461, 0.8065], ["N", 0.177, 0.1325, 0.7112], ["O", 0.452, 0.1799, 0.9197], ["O", 0.1806, 0.69, 0.7054], ["Al", 0.1708, 0.0112, 0.8409], ["O", 0.0334, 0.2212, 0.8053], ["O", 0.3189, 0.9194, 0.8169], ["Al", 0.9663, 0.1295, 0.868], ["Al", 0.3358, 0.2217, 0.7866], ["Al", 0.7929, 0.443, 0.7358], ["O", 0.3794, 0.1171, 0.7635], ["Al", 0.5062, 0.3577, 0.6686], ["O", 0.8014, 0.1266, 0.8531], ["Al", 0.141, 0.4016, 0.8253], ["Al", 0.5801, 0.174, 0.9384], ["N", 0.1368, 0.8747, 0.7547], ["N", 0.9827, 0.4688, 0.6586], ["Al", 0.7135, 0.3256, 0.888], ["N", 0.0016, 0.0096, 0.847], ["O", 0.5494, 0.8776, 0.9063], ["O", 0.9751, 0.2395, 0.7026], ["O", 0.1889, 0.0837, 0.8041]]}, "structure_after_r2scan": {"lattice_angstrom": [[9.567, 5.524, 0.0], [-9.567, 5.524, 0.0], [0.0, 0.0, 45.728]], "sites_fractional": [["Ga", 0.9935, 0.4933, 0.616], ["Ga", 0.1575, 0.8256, 0.6132], ["Ga", 0.0049, 0.002, 0.6129], ["Ga", 0.1651, 0.3268, 0.6151], ["Ga", 0.3259, 0.661, 0.6136], ["Ga", 0.3333, 0.1674, 0.6139], ["Ga", 0.4969, 0.5022, 0.6146], ["Ga", 0.6631, 0.8371, 0.6099], ["Ga", 0.4946, 0.0026, 0.6134], ["Ga", 0.6653, 0.3375, 0.6134], ["Ga", 0.8298, 0.6704, 0.6121], ["Ga", 0.8315, 0.1669, 0.6107], ["N", 0.1601, 0.6607, 0.6], ["N", 0.3261, 0.995, 0.6003], ["N", 0.1684, 0.1654, 0.5982], ["N", 0.3303, 0.4979, 0.5998], ["N", 0.4916, 0.8334, 0.5996], ["N", 0.5001, 0.337, 0.5994], ["N", 0.6619, 0.6679, 0.5988], ["N", 0.8358, 0.0009, 0.5989], ["N", 0.6628, 0.1687, 0.5993], ["N", 0.8331, 0.5031, 0.6003], ["N", 0.9976, 0.8328, 0.5984], ["N", 0.9992, 0.3335, 0.5993], ["Ga", 0.1654, 0.6654, 0.5572], ["Ga", 0.3319, 0.9995, 0.5572], ["Ga", 0.1673, 0.1671, 0.5566], ["Ga", 0.3328, 0.4991, 0.5573], ["Ga", 0.4976, 0.8331, 0.5567], ["Ga", 0.4999, 0.3341, 0.557], ["Ga", 0.6656, 0.6657, 0.5564], ["Ga", 0.835, 0.0005, 0.5562], ["Ga", 0.6659, 0.1673, 0.5566], ["Ga", 0.8341, 0.5004, 0.5572], ["Ga", 0.0, 0.8336, 0.5563], ["Ga", 0.0013, 0.3345, 0.557], ["N", 0.0, 0.5, 0.5428], ["N", 0.1667, 0.8333, 0.5428], ["N", 0.0, 0.0, 0.5428], ["N", 0.1667, 0.3333, 0.5428], ["N", 0.3333, 0.6667, 0.5428], ["N", 0.3333, 0.1667, 0.5428], ["N", 0.5, 0.5, 0.5428], ["N", 0.6667, 0.8333, 0.5428], ["N", 0.5, 0.0, 0.5428], ["N", 0.6667, 0.3333, 0.5428], ["N", 0.8333, 0.6667, 0.5428], ["N", 0.8333, 0.1667, 0.5428], ["Ga", 0.0, 0.5, 0.5], ["Ga", 0.1667, 0.8333, 0.5], ["Ga", 0.0, 0.0, 0.5], ["Ga", 0.1667, 0.3333, 0.5], ["Ga", 0.3333, 0.6667, 0.5], ["Ga", 0.3333, 0.1667, 0.5], ["Ga", 0.5, 0.5, 0.5], ["Ga", 0.6667, 0.8333, 0.5], ["Ga", 0.5, 0.0, 0.5], ["Ga", 0.6667, 0.3333, 0.5], ["Ga", 0.8333, 0.6667, 0.5], ["Ga", 0.8333, 0.1667, 0.5], ["N", 0.1667, 0.6667, 0.486], ["N", 0.3333, 1.0, 0.486], ["N", 0.1667, 0.1667, 0.486], ["N", 0.3333, 0.5, 0.486], ["N", 0.5, 0.8333, 0.486], ["N", 0.5, 0.3333, 0.486], ["N", 0.6667, 0.6667, 0.486], ["N", 0.8333, 1.0, 0.486], ["N", 0.6667, 0.1667, 0.486], ["N", 0.8333, 0.5, 0.486], ["N", 0.0, 0.8333, 0.486], ["N", 1.0, 0.3333, 0.486], ["Ga", 0.1667, 0.6667, 0.4432], ["Ga", 0.3333, 1.0, 0.4432], ["Ga", 0.1667, 0.1667, 0.4432], ["Ga", 0.3333, 0.5, 0.4432], ["Ga", 0.5, 0.8333, 0.4432], ["Ga", 0.5, 0.3333, 0.4432], ["Ga", 0.6667, 0.6667, 0.4432], ["Ga", 0.8333, 1.0, 0.4432], ["Ga", 0.6667, 0.1667, 0.4432], ["Ga", 0.8333, 0.5, 0.4432], ["Ga", 0.0, 0.8333, 0.4432], ["Ga", 1.0, 0.3333, 0.4432], ["N", 0.0, 0.5, 0.4292], ["N", 0.1667, 0.8333, 0.4292], ["N", 0.0, 0.0, 0.4292], ["N", 0.1667, 0.3333, 0.4292], ["N", 0.3333, 0.6667, 0.4292], ["N", 0.3333, 0.1667, 0.4292], ["N", 0.5, 0.5, 0.4292], ["N", 0.6667, 0.8333, 0.4292], ["N", 0.5, 0.0, 0.4292], ["N", 0.6667, 0.3333, 0.4292], ["N", 0.8333, 0.6667, 0.4292], ["N", 0.8333, 0.1667, 0.4292], ["Ga", 0.0, 0.5, 0.3864], ["Ga", 0.1667, 0.8333, 0.3864], ["Ga", 0.0, 0.0, 0.3864], ["Ga", 0.1667, 0.3333, 0.3864], ["Ga", 0.3333, 0.6667, 0.3864], ["Ga", 0.3333, 0.1667, 0.3864], ["Ga", 0.5, 0.5, 0.3864], ["Ga", 0.6667, 0.8333, 0.3864], ["Ga", 0.5, 0.0, 0.3864], ["Ga", 0.6667, 0.3333, 0.3864], ["Ga", 0.8333, 0.6667, 0.3864], ["Ga", 0.8333, 0.1667, 0.3864], ["N", 0.1667, 0.6667, 0.3724], ["N", 0.3333, 1.0, 0.3724], ["N", 0.1667, 0.1667, 0.3724], ["N", 0.3333, 0.5, 0.3724], ["N", 0.5, 0.8333, 0.3724], ["N", 0.5, 0.3333, 0.3724], ["N", 0.6667, 0.6667, 0.3724], ["N", 0.8333, 1.0, 0.3724], ["N", 0.6667, 0.1667, 0.3724], ["N", 0.8333, 0.5, 0.3724], ["N", 0.0, 0.8333, 0.3724], ["N", 1.0, 0.3333, 0.3724], ["H", 0.3333, 1.0, 0.3501], ["H", 0.1667, 0.1667, 0.3501], ["H", 0.3333, 0.5, 0.3501], ["H", 0.5, 0.8333, 0.3501], ["H", 0.6667, 0.6667, 0.3501], ["H", 0.6667, 0.1667, 0.3501], ["H", 0.8333, 0.5, 0.3501], ["H", 0.0, 0.8333, 0.3501], ["H", 1.0, 0.3333, 0.3501], ["Ga", 0.0023, 0.5003, 0.0033], ["Ga", 0.1643, 0.8285, 0.0015], ["Ga", 0.0009, 0.9995, 0.0007], ["Ga", 0.17, 0.3339, 0.0018], ["Ga", 0.3475, 0.6702, 0.9982], ["Ga", 0.3299, 0.1625, 0.0017], ["Ga", 0.4968, 0.4913, 0.9975], ["Ga", 0.6752, 0.8405, 0.9992], ["Ga", 0.5056, 0.0047, 0.0004], ["Ga", 0.6692, 0.3334, 0.0002], ["Ga", 0.8325, 0.6626, 0.9988], ["Ga", 0.8411, 0.1697, 0.0002], ["N", 0.1772, 0.6683, 0.0135], ["N", 0.3342, 0.9969, 0.0136], ["N", 0.1651, 0.1656, 0.0155], ["N", 0.3379, 0.5026, 0.0138], ["N", 0.5067, 0.838, 0.0137], ["N", 0.4987, 0.3287, 0.0145], ["N", 0.6656, 0.6659, 0.0115], ["N", 0.8382, 0.0026, 0.0148], ["N", 0.6732, 0.1679, 0.014], ["N", 0.8343, 0.5002, 0.0152], ["N", 0.9971, 0.8306, 0.0145], ["N", 0.0046, 0.335, 0.0154], ["Ga", 0.1693, 0.6672, 0.0566], ["Ga", 0.3338, 0.9998, 0.0568], ["Ga", 0.1659, 0.1664, 0.0575], ["Ga", 0.3345, 0.501, 0.0564], ["Ga", 0.5009, 0.8338, 0.0564], ["Ga", 0.4999, 0.3333, 0.0567], ["Ga", 0.6664, 0.6664, 0.0554], ["Ga", 0.834, 0.0004, 0.0569], ["Ga", 0.668, 0.1673, 0.0566], ["Ga", 0.8327, 0.5001, 0.0572], ["Ga", 0.9986, 0.8327, 0.0569], ["Ga", 0.0004, 0.333, 0.0574], ["N", 0.0, 0.5, 0.0708], ["N", 0.1667, 0.8333, 0.0708], ["N", 0.0, 0.0, 0.0708], ["N", 0.1667, 0.3333, 0.0708], ["N", 0.3333, 0.6667, 0.0708], ["N", 0.3333, 0.1667, 0.0708], ["N", 0.5, 0.5, 0.0708], ["N", 0.6667, 0.8333, 0.0708], ["N", 0.5, 0.0, 0.0708], ["N", 0.6667, 0.3333, 0.0708], ["N", 0.8333, 0.6667, 0.0708], ["N", 0.8333, 0.1667, 0.0708], ["Ga", 0.0, 0.5, 0.1136], ["Ga", 0.1667, 0.8333, 0.1136], ["Ga", 0.0, 0.0, 0.1136], ["Ga", 0.1667, 0.3333, 0.1136], ["Ga", 0.3333, 0.6667, 0.1136], ["Ga", 0.3333, 0.1667, 0.1136], ["Ga", 0.5, 0.5, 0.1136], ["Ga", 0.6667, 0.8333, 0.1136], ["Ga", 0.5, 0.0, 0.1136], ["Ga", 0.6667, 0.3333, 0.1136], ["Ga", 0.8333, 0.6667, 0.1136], ["Ga", 0.8333, 0.1667, 0.1136], ["N", 0.1667, 0.6667, 0.1276], ["N", 0.3333, 1.0, 0.1276], ["N", 0.1667, 0.1667, 0.1276], ["N", 0.3333, 0.5, 0.1276], ["N", 0.5, 0.8333, 0.1276], ["N", 0.5, 0.3333, 0.1276], ["N", 0.6667, 0.6667, 0.1276], ["N", 0.8333, 1.0, 0.1276], ["N", 0.6667, 0.1667, 0.1276], ["N", 0.8333, 0.5, 0.1276], ["N", 0.0, 0.8333, 0.1276], ["N", 1.0, 0.3333, 0.1276], ["Ga", 0.1667, 0.6667, 0.1704], ["Ga", 0.3333, 1.0, 0.1704], ["Ga", 0.1667, 0.1667, 0.1704], ["Ga", 0.3333, 0.5, 0.1704], ["Ga", 0.5, 0.8333, 0.1704], ["Ga", 0.5, 0.3333, 0.1704], ["Ga", 0.6667, 0.6667, 0.1704], ["Ga", 0.8333, 1.0, 0.1704], ["Ga", 0.6667, 0.1667, 0.1704], ["Ga", 0.8333, 0.5, 0.1704], ["Ga", 0.0, 0.8333, 0.1704], ["Ga", 1.0, 0.3333, 0.1704], ["N", 0.0, 0.5, 0.1844], ["N", 0.1667, 0.8333, 0.1844], ["N", 0.0, 0.0, 0.1844], ["N", 0.1667, 0.3333, 0.1844], ["N", 0.3333, 0.6667, 0.1844], ["N", 0.3333, 0.1667, 0.1844], ["N", 0.5, 0.5, 0.1844], ["N", 0.6667, 0.8333, 0.1844], ["N", 0.5, 0.0, 0.1844], ["N", 0.6667, 0.3333, 0.1844], ["N", 0.8333, 0.6667, 0.1844], ["N", 0.8333, 0.1667, 0.1844], ["Ga", 0.0, 0.5, 0.2272], ["Ga", 0.1667, 0.8333, 0.2272], ["Ga", 0.0, 0.0, 0.2272], ["Ga", 0.1667, 0.3333, 0.2272], ["Ga", 0.3333, 0.6667, 0.2272], ["Ga", 0.3333, 0.1667, 0.2272], ["Ga", 0.5, 0.5, 0.2272], ["Ga", 0.6667, 0.8333, 0.2272], ["Ga", 0.5, 0.0, 0.2272], ["Ga", 0.6667, 0.3333, 0.2272], ["Ga", 0.8333, 0.6667, 0.2272], ["Ga", 0.8333, 0.1667, 0.2272], ["N", 0.1667, 0.6667, 0.2412], ["N", 0.3333, 1.0, 0.2412], ["N", 0.1667, 0.1667, 0.2412], ["N", 0.3333, 0.5, 0.2412], ["N", 0.5, 0.8333, 0.2412], ["N", 0.5, 0.3333, 0.2412], ["N", 0.6667, 0.6667, 0.2412], ["N", 0.8333, 1.0, 0.2412], ["N", 0.6667, 0.1667, 0.2412], ["N", 0.8333, 0.5, 0.2412], ["N", 0.0, 0.8333, 0.2412], ["N", 1.0, 0.3333, 0.2412], ["H", 0.3333, 1.0, 0.2635], ["H", 0.1667, 0.1667, 0.2635], ["H", 0.3333, 0.5, 0.2635], ["H", 0.5, 0.8333, 0.2635], ["H", 0.6667, 0.6667, 0.2635], ["H", 0.6667, 0.1667, 0.2635], ["H", 0.8333, 0.5, 0.2635], ["H", 0.0, 0.8333, 0.2635], ["H", 1.0, 0.3333, 0.2635], ["Al", 0.7841, 0.8376, 0.7781], ["Al", 0.4568, 0.5873, 0.934], ["O", 0.6992, 0.4483, 0.9074], ["O", 0.9233, 0.8255, 0.8046], ["Al", 0.6064, 0.6103, 0.8778], ["Al", 0.4403, 0.522, 0.7318], ["O", 0.1464, 0.5639, 0.8461], ["O", 0.598, 0.0874, 0.805], ["O", 0.3721, 0.5967, 0.7566], ["Al", 0.9955, 0.5092, 0.7905], ["O", 0.1834, 0.964, 0.9101], ["Al", 0.986, 0.7419, 0.7767], ["O", 0.7596, 0.6862, 0.8592], ["O", 0.6199, 0.6347, 0.9172], ["O", 0.3273, 0.4669, 0.8133], ["O", 0.4935, 0.2598, 0.7016], ["Al", 0.9961, 0.0353, 0.8069], ["Al", 0.7099, 0.2418, 0.7835], ["Al", 0.4945, 0.3071, 0.8466], ["O", 0.736, 0.7807, 0.6997], ["O", 0.7894, 0.3206, 0.7089], ["O", 0.481, 0.6799, 0.7026], ["O", 0.0625, 0.4217, 0.9136], ["Al", 0.3059, 0.2941, 0.9452], ["Al", 0.6342, 0.9552, 0.8192], ["O", 0.6514, 0.8492, 0.6504], ["Al", 0.1759, 0.74, 0.8352], ["Al", 0.5453, 0.8764, 0.944], ["O", 0.3641, 0.8508, 0.7572], ["O", 0.6915, 0.179, 0.9096], ["O", 0.5521, 0.9546, 0.8544], ["O", 0.8246, 0.7137, 0.6517], ["O", 0.0071, 0.4976, 0.9633], ["Al", 0.8009, 0.171, 0.7195], ["Al", 0.9869, 0.2939, 0.6669], ["Al", 0.7972, 0.2828, 0.8407], ["Al", 0.869, 0.0285, 0.941], ["O", 0.2658, 0.131, 0.963], ["N", 0.9518, 0.018, 0.7627], ["Al", 0.2905, 0.3889, 0.8827], ["Al", 0.4905, 0.6254, 0.8194], ["Al", 0.815, 0.431, 0.6785], ["Al", 0.4288, 0.0935, 0.6791], ["Al", 0.1801, 0.1522, 0.6703], ["Al", 0.9634, 0.1892, 0.7706], ["O", 0.8093, 0.5491, 0.7038], ["O", 0.3, 0.4277, 0.7046], ["O", 0.1119, 0.3212, 0.7518], ["O", 0.9369, 0.5577, 0.7581], ["Al", 0.2395, 0.8334, 0.7282], ["O", 0.1093, 0.7733, 0.6532], ["O", 0.8189, 0.1593, 0.6514], ["Al", 0.0502, 0.9661, 0.7363], ["Al", 0.3209, 0.1297, 0.8964], ["O", 0.8245, 0.6193, 0.9588], ["O", 0.1386, 0.4861, 0.7915], ["O", 0.4904, 0.3278, 0.8082], ["Al", 0.256, 0.4397, 0.775], ["Al", 0.3553, 0.1775, 0.7294], ["O", 0.4921, 0.7825, 0.8063], ["O", 0.5094, 0.6844, 0.8579], ["N", 0.4746, 0.4533, 0.9567], ["Al", 0.7138, 0.0513, 0.8885], ["O", 0.2882, 0.6302, 0.6544], ["N", 0.0863, 0.8228, 0.8535], ["O", 0.6104, 0.6133, 0.7953], ["O", 0.4265, 0.7037, 0.9582], ["N", 0.622, 0.2492, 0.8537], ["Al", 0.1459, 0.8071, 0.8892], ["Al", 0.0298, 0.3564, 0.9466], ["O", 0.1165, 0.8099, 0.962], ["O", 0.6561, 0.3252, 0.9611], ["O", 0.6619, 0.3557, 0.7626], ["O", 0.6114, 0.5491, 0.7351], ["Al", 0.4586, 0.7702, 0.7685], ["O", 0.8845, 0.3968, 0.8706], ["O", 0.8423, 0.7375, 0.7563], ["Al", 0.1434, 0.2774, 0.7181], ["N", 0.3748, 0.3543, 0.7583], ["O", 0.1773, 0.3391, 0.9609], ["N", 0.3546, 0.184, 0.6548], ["O", 0.7042, 0.9027, 0.9598], ["O", 0.264, 0.2515, 0.9081], ["Al", 0.6658, 0.7062, 0.6663], ["N", 0.3487, 0.1239, 0.8574], ["Al", 0.7923, 0.6856, 0.7209], ["O", 0.6311, 0.8267, 0.7548], ["O", 0.0479, 0.9923, 0.6525], ["Al", 0.6284, 0.8383, 0.7168], ["Al", 0.1356, 0.9676, 0.9461], ["Al", 0.9156, 0.8125, 0.8451], ["Al", 0.3691, 0.5552, 0.6769], ["Al", 0.4769, 0.0632, 0.8401], ["N", 0.1218, 0.3251, 0.8633], ["O", 0.2922, 0.7944, 0.8754], ["O", 0.5236, 0.0131, 0.9593], ["O", 0.6666, 0.3701, 0.6543], ["O", 0.5163, 0.0278, 0.6546], ["N", 0.5097, 0.5255, 0.6573], ["N", 0.6699, 0.0084, 0.7046], ["O", 0.3473, 0.5376, 0.9047], ["Al", 0.9922, 0.8277, 0.6695], ["Al", 0.5701, 0.4569, 0.7746], ["O", 0.8944, 0.1878, 0.9609], ["N", 0.8707, 0.0543, 0.9031], ["N", 0.1421, 0.2896, 0.6549], ["O", 0.9893, 0.9832, 0.959], ["O", 0.0349, 0.6678, 0.91], ["Al", 0.6578, 0.506, 0.9379], ["Al", 0.6647, 0.0086, 0.6665], ["Al", 0.4492, 0.7928, 0.8748], ["O", 0.8083, 0.1924, 0.7577], ["N", 0.8534, 0.3567, 0.806], ["O", 0.4674, 0.4301, 0.8673], ["O", 0.3318, 0.9938, 0.7079], ["Al", 0.2961, 0.9431, 0.7795], ["Al", 0.1412, 0.6417, 0.671], ["Al", 0.9883, 0.6338, 0.9449], ["O", 0.0697, 0.6839, 0.8028], ["O", 0.9787, 0.8327, 0.7067], ["Al", 0.061, 0.4511, 0.8773], ["O", 0.7772, 0.9467, 0.8071], ["N", 0.1779, 0.1326, 0.7117], ["O", 0.4501, 0.1785, 0.921], ["O", 0.1799, 0.6886, 0.7061], ["Al", 0.174, 0.0126, 0.8416], ["O", 0.0401, 0.223, 0.8058], ["O", 0.3225, 0.9178, 0.8175], ["Al", 0.9709, 0.1327, 0.8682], ["Al", 0.3396, 0.222, 0.7874], ["Al", 0.7957, 0.4436, 0.7364], ["O", 0.3829, 0.1174, 0.7642], ["Al", 0.505, 0.3568, 0.6695], ["O", 0.8094, 0.1336, 0.8541], ["Al", 0.1452, 0.4039, 0.8258], ["Al", 0.5833, 0.1767, 0.9382], ["N", 0.1382, 0.8762, 0.7553], ["N", 0.9814, 0.4665, 0.6589], ["Al", 0.7206, 0.331, 0.8879], ["N", 0.0055, 0.0117, 0.8477], ["O", 0.5563, 0.8819, 0.9063], ["O", 0.9739, 0.2368, 0.7031], ["O", 0.1932, 0.084, 0.8047]]}, "definitions": "The barrier for holes is the channel's valence edge less the insulator's, and that for electrons is the insulator's conduction edge less the channel's. By our own rule, the glass's valence edge passes over one filled level for every 20 anions, which in oxides usually puts it 0.2 to 0.7 eV under the highest, and with nitrogen can put it further. Its conduction edge passes over up to as many empty levels that are spread over fewer than ten atoms.", "run_times": ["r²SCAN and HSE06 on the channel's crystal (4 atoms): 11 s on 16 vCPUs (Intel Xeon).", "melt, quench and vibrations of the glass with PET-MAD, 6 runs (130 atoms): 1,934 to 3,005 s each on 4 vCPUs (AMD EPYC).", "r²SCAN relaxation of the glass in the DFT code, 6 runs (130 atoms): 76 to 394 s each on 16 vCPUs (AMD EPYC, Intel Xeon).", "levels of the glass in the DFT code, once with HSE06 and twice with dielectric-dependent PBE0, 6 runs (130 atoms): 138 to 437 s each on 16 vCPUs (AMD EPYC, Intel Xeon).", "melt and quench of the insulator on the channel with PET-MAD, 10 runs (311 atoms): 803 to 2,347 s each on 16 vCPUs (AMD EPYC, Intel Xeon).", "r²SCAN relaxation of the stack in the DFT code, 10 runs (401 atoms): 290 to 857 s each on 16 vCPUs (AMD EPYC, Intel Xeon)."]}